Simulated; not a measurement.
{"formula": "Pd3Te4", "space_group": "Fd-3m", "property": "electron–phonon coupling and superconductivity", "method": {"name": "Harmonic phonons and their coupling to the electrons by linear response in PBEsol, with spin–orbit coupling, and then the isotropic Eliashberg equations, with an assumed μ* of 0.13, the conventional value (arXiv:cond-mat/9604124), which we take at the phonons' root mean square energy", "program": "dft", "known_error": "In our tests on 11 heavy superconductors it gave 0.4 to 3.4 times the measured transition temperatures, and typically 0.8 times."}, "notes": ["The mesh of phonons stands for a supercell 11 Å wide. The electrons' smearing of 0.4 eV, with which the phonons were calculated, can hide a weak charge-density wave. For the sums over the Fermi surface, the phonons and their coupling were interpolated onto a much denser mesh.", "Spin fluctuations are left out, and if they are strong here they would lower the transition, or remove it.", "Our own script gets the gap at 0 K, which is Δ and not 2Δ, from the isotropic transition by Mitrović's fit, the coherence length from that gap, and the penetration depth from λ and the plasma energy, as means over directions for a crystal without defects.", "It's in PBEsol since we don't run r²SCAN's linear response with spin–orbit coupling."], "caution": "Some of these results are doubtful; see the notes after them.", "values": {"electron_phonon_coupling_lambda": 0.47, "lambda_by_the_element_that_moves": {"Pd": 0.18, "Te": 0.29}, "three_lowest_branches_share_of_lambda_percent": 21, "most_strongly_coupled_share_of_the_zone_that_gives_half_of_lambda_percent": 48, "superconducting_temperature_K": 0.51, "superconducting_temperature_at_other_mu_star_K": {"0.10": 0.95, "0.16": 0.24}, "superconducting_temperature_anisotropic_K": 0.58, "superconducting_temperature_by_mcmillans_formula_K": 0.62, "superconducting_temperature_by_allen_and_dynes_formula_K": 0.63, "superconducting_gap_meV": 0.078, "london_penetration_depth_nm": 68, "coherence_length_nm": 770, "sommerfeld_coefficient_with_phonon_enhancement_mJ_per_K2_per_mol_of_formula_units": 16, "states_of_both_spins_at_fermi_level_per_eV_per_atom": 0.64, "plasma_energy_eV": 3.5, "root_mean_square_fermi_speed_1e6_m_per_s": 0.42, "coupling_weighted_logarithmic_mean_phonon_energy_meV": 9.9, "coupling_weighted_root_mean_square_phonon_energy_meV": 13, "lambda_times_mean_square_phonon_energy_meV2": 83, "phonon_energy_below_which_half_of_lambda_lies_meV": 9.9, "highest_phonon_energy_meV": 25}, "measured": ["Measured on Pd1.5Te2 (alloy): superconducting temperature 2.21 K."], "structure": {"origin_choice": 2, "cell": {"a": 11.192}, "sites": [["Pd", "8a", 0.125, 0.125, 0.125], ["Pd", "16d", 0.5, 0.5, 0.5], ["Te", "32e", 0.2594, 0.2594, 0.2594]], "relaxed_in": "r²SCAN+rVV10", "starting_structure": "a calculated one from the Alexandria database"}, "ground_state": {"method": "r²SCAN+rVV10", "program": "dft", "energy_above_hull_meV_per_atom": 41, "magnetic_order": "none"}, "notes_on_the_results": {"notes": ["The values aren't for the structure given, but for the one to which it relaxes again in PBEsol without dispersion forces or spin–orbit coupling, where its volume is 1.5% smaller.", "The density of states is averaged over much less than 0.1 eV, and a mean over that range differs from it.", "The anisotropic transition temperature is from equations that let the gap vary over the Fermi surface, and follow the density of states away from the Fermi level. At a quarter of that temperature, the middle 90% of the states at the Fermi level have gaps of 0.077 to 0.102 meV, a spread of 28% of their mean. With a transition under 1 K, that spread is unsure, and isn't among the values.", "With an eighth of the points on the mesh for the Fermi surface, λ comes out within 1%, and the transition within 0.1 K. The full mesh's density of states is within 3% of the converged one. The phonons' own mesh wasn't refined. At q = (0.5, 0.5, 0.5) in the reciprocal axes of the cell that is given, where a distortion would double the primitive cell, the phonons are merely interpolated, so an instability there could be missed.", "The remaining notes are on the crystal's structure and ground state.", "Another structure of this formula, one built by analogy with a form of Ni₃Te₄, in space group C2/m, lies 29 meV per atom below the crystal."]}, "run_times": {"this_property": ["PBEsol single point, 2 runs (14 atoms): 7 s (3×3×3 k-mesh) and 15 s (7×7×7 k-mesh) on 4 vCPUs (Intel Xeon).", "PBEsol relaxation (14 atoms, 5×5×5 k-mesh, 4 steps): 16 s on 4 vCPUs (Intel Xeon).", "PBEsol+SOC DFPT electron–phonon coupling with its ground state, Boltzmann resistivity and Eliashberg equations (14 atoms, 108 k-points, 4-point q-mesh, 2,048-point fine k- and q-mesh): 59 min on 60 vCPUs (AMD EPYC).", "Together these used 59 vCPU-hours."]}}